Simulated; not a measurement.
{"series": "Capture at the levels of Mg_Al–v_N in wurtzite AlN", "what_changes": "the charge", "about": "These values are gathered from the members' own records, and the series may have further members that aren't given here. A pair of members is compared in the methods that have both. The methods disagree on it if two put it in opposite orders, each by more than any stated margin, and it's otherwise too close to tell if one is within that margin. Signs are counted likewise. A percentage is null where the mean size is within the margin. Agreement between methods doesn't show that they're right.", "quantities": [{"quantity": "the level above the valence band, in eV", "methods_and_checks": ["DFT, in supercells of 120 to 224 sites, with the screened hybrid HSE06, r²SCAN with 1/ε∞ of exact exchange (DD-r²SCAN), the middle-range hybrid HISS and plain r²SCAN. Each has its own band edges and its own curves, along the line between the two charges' minima. A small v is a vacancy. HSE06's levels passed their lab check, missing 55 measured ones, mostly in Si, Ge and GaN, by 0.13 eV on average (10% of the gap), while HISS's and r²SCAN's failed it. HSE06's differences within a host missed by 0.14 eV, nearly their own mean size, its only three in oxides were about 0.4 eV too shallow, and no gate oxide or silicon nitride was checked."], "members": [{"member": "(+2/+1)", "HSE06": 1.21, "DD-r²SCAN": 1.69, "HISS": 1.74, "r²SCAN": 0.57}, {"member": "(+1/0)", "HSE06": 1.47, "DD-r²SCAN": 2.04, "HISS": 1.99, "r²SCAN": 0.96}, {"member": "(0/-1)", "HSE06": 4.84, "DD-r²SCAN": 5.35, "HISS": 5.44, "r²SCAN": 4.22}, {"member": "(-1/-2)", "note": "Its own record has further notes.", "HSE06": 5.39, "DD-r²SCAN": 6.07, "HISS": 6.04, "r²SCAN": 4.9}], "agreement": {"margin": 0.03, "all methods": {"on_each_member's_sign": {"agree": 4, "disagree": 0}, "on_each_pair's_order": {"agree": 6, "disagree": 0}}, "DD-r²SCAN against HSE06": {"on_each_member's_sign": {"agree": 4, "disagree": 0}, "on_each_pair's_order": {"agree": 6, "disagree": 0}, "mean_difference": 0.56, "mean_absolute_difference_as_percent_of_the_mean_size": 17.4, "mean_absolute_difference_in_changes_between_members_as_percent_of_their_mean_size": 4.1}, "HISS against HSE06": {"on_each_member's_sign": {"agree": 4, "disagree": 0}, "on_each_pair's_order": {"agree": 6, "disagree": 0}, "mean_difference": 0.575, "mean_absolute_difference_as_percent_of_the_mean_size": 17.8, "mean_absolute_difference_in_changes_between_members_as_percent_of_their_mean_size": 2.9}, "r²SCAN against HSE06": {"on_each_member's_sign": {"agree": 4, "disagree": 0}, "on_each_pair's_order": {"agree": 6, "disagree": 0}, "mean_difference": -0.565, "mean_absolute_difference_as_percent_of_the_mean_size": 17.5, "mean_absolute_difference_in_changes_between_members_as_percent_of_their_mean_size": 3.5}}}, {"quantity": "the mean of the two charges' relaxation energies, in eV", "methods_and_checks": ["DFT, in supercells of 120 to 224 sites, with the screened hybrid HSE06, r²SCAN with 1/ε∞ of exact exchange (DD-r²SCAN), the middle-range hybrid HISS and plain r²SCAN. Each has its own band edges and its own curves, along the line between the two charges' minima. A small v is a vacancy. These missed their lab check: 20 in HSE06, mostly in GaN, were too large by 0.17 eV on average (53% of their mean), as an offset and not a factor, though changes within a host were good to 28%."], "members": [{"member": "(+2/+1)", "HSE06": 1.16, "DD-r²SCAN": 1.22, "HISS": 1.27, "r²SCAN": 1.1}, {"member": "(+1/0)", "HSE06": 1.13, "DD-r²SCAN": 1.19, "HISS": 1.25, "r²SCAN": 1.06}, {"member": "(0/-1)", "HSE06": 0.83, "DD-r²SCAN": 0.88, "HISS": 0.91, "r²SCAN": 0.83}, {"member": "(-1/-2)", "note": "Its own record has further notes.", "HSE06": 0.74, "DD-r²SCAN": 0.79, "HISS": 0.81, "r²SCAN": 0.73}], "agreement": {"margin": 0.03, "all methods": {"on_each_member's_sign": {"agree": 4, "disagree": 0}, "on_each_pair's_order": {"agree": 5, "disagree": 0}}, "DD-r²SCAN against HSE06": {"on_each_member's_sign": {"agree": 4, "disagree": 0}, "on_each_pair's_order": {"agree": 5, "disagree": 0}, "mean_difference": 0.055, "mean_absolute_difference_as_percent_of_the_mean_size": 5.7, "mean_absolute_difference_in_changes_between_members_as_percent_of_their_mean_size": 2.6}, "HISS against HSE06": {"on_each_member's_sign": {"agree": 4, "disagree": 0}, "on_each_pair's_order": {"agree": 5, "disagree": 0}, "mean_difference": 0.095, "mean_absolute_difference_as_percent_of_the_mean_size": 9.8, "mean_absolute_difference_in_changes_between_members_as_percent_of_their_mean_size": 11.5}, "r²SCAN against HSE06": {"on_each_member's_sign": {"agree": 4, "disagree": 0}, "on_each_pair's_order": {"agree": 5, "disagree": 0}, "mean_difference": -0.035, "mean_absolute_difference_as_percent_of_the_mean_size": 3.6, "mean_absolute_difference_in_changes_between_members_as_percent_of_their_mean_size": 16.7}}}, {"quantity": "the classical barrier to capturing an electron, in eV, where the level is in the gap and the curves give one under 2.5", "methods_and_checks": ["DFT, in supercells of 120 to 224 sites, with the screened hybrid HSE06, r²SCAN with 1/ε∞ of exact exchange (DD-r²SCAN), the middle-range hybrid HISS and plain r²SCAN. Each has its own band edges and its own curves, along the line between the two charges' minima. A small v is a vacancy. These missed their lab check: half of 16 in HSE06 were 0.12 to 2.3 eV where the measured activation energy is under 0.09, so a high one doesn't show that the real capture is slow."], "members": [{"member": "(+2/+1)", "note": "HSE06's is over 2.5."}, {"member": "(+1/0)"}, {"member": "(0/-1)", "note": "DD-r²SCAN's and HISS's rest on an extended curve.", "HSE06": 0.0, "DD-r²SCAN": 0.05, "HISS": 0.03, "r²SCAN": 0.01}, {"member": "(-1/-2)", "note": "Its own record has further notes.", "DD-r²SCAN": 0.01, "HISS": 0.02}]}, {"quantity": "the classical barrier to capturing a hole, in eV, where the level is in the gap and the curves give one under 2.5", "methods_and_checks": ["DFT, in supercells of 120 to 224 sites, with the screened hybrid HSE06, r²SCAN with 1/ε∞ of exact exchange (DD-r²SCAN), the middle-range hybrid HISS and plain r²SCAN. Each has its own band edges and its own curves, along the line between the two charges' minima. A small v is a vacancy. These missed their lab check: half of 16 in HSE06 were 0.12 to 2.3 eV where the measured activation energy is under 0.09, so a high one doesn't show that the real capture is slow."], "members": [{"member": "(+2/+1)", "HSE06": 0.0, "DD-r²SCAN": 0.07, "HISS": 0.06, "r²SCAN": 0.06}, {"member": "(+1/0)", "HSE06": 0.06, "r²SCAN": 0.0}, {"member": "(0/-1)", "note": "HSE06's is over 2.5."}, {"member": "(-1/-2)", "note": "Its own record has further notes. HSE06's is over 2.5."}]}]}